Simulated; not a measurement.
{"formula": "SrCaHgP2", "space_group": "Cmc2_1", "property": "spin–orbit splittings at the band edges", "method": {"name": "r²SCAN with spin–orbit coupling", "program": "dft", "known_error": "In our tests on 11 semiconductors with no atom heavier than tellurium, r²SCAN's split-off energies were typically 5% under the measured ones (in Carrier and Wei, arXiv:cond-mat/0403409), while its gaps are usually too narrow, and its spin splittings have had only one test against measurement (Sakano et al., arXiv:1205.3005)."}, "notes": ["The bands, and so the gap, were made self-consistent with spin–orbit coupling, with no atom moved.", "The remaining notes are on the crystal's structure and ground state.", "Without spin–orbit coupling, a narrow gap in r²SCAN+rVV10 of a compound of Sb, Te, Hg or Tl can be too wide as well as too narrow."], "values": {"r²SCAN_gap_without_the_coupling_eV": 0.87, "r²SCAN_gap_with_the_coupling_eV": 0.88, "valence_top_at": "Γ", "conduction_bottom_at": "Γ", "valence_spin_splitting_meV": 7, "valence_spin_splitting_coefficient_α_eV_Å": 0.35, "conduction_spin_splitting_meV": 0, "conduction_spin_splitting_coefficient_α_eV_Å": 0.11}, "structure": {"cell": {"a": 4.248, "b": 16.792, "c": 6.859}, "sites": [["Sr", "4a", 0, 0.198, 0], ["Ca", "4a", 0, 0.0277, 0.3199], ["Hg", "4a", 0, 0.3989, 0.1561], ["P", "4a", 0, 0.1735, 0.5334], ["P", "4a", 0, 0.4407, 0.5315]], "relaxed_in": "r²SCAN+rVV10", "starting_structure": "a calculated one from the Open Quantum Materials Database"}, "ground_state": {"method": "r²SCAN+rVV10", "program": "dft", "energy_above_hull_meV_per_atom": 0, "magnetic_order": "none"}, "notes_on_the_results": {"notes": ["Without the coupling, neither edge is a threefold level that lies clear of the other bands, so no split-off energy is given.", "Spins at the valence edge: the band's two branches lie 7.2 meV apart. The edge lies 0.011 Å⁻¹ from Γ, where time reversal makes them meet, and under 1 meV higher than the band there. Near Γ they part by 2αk, with a linear coefficient α of 0.35 eV Å along [1 0 0] and next to nothing across it. The spins keep mostly to one axis, along [0 1 0]. Their component along it makes up 99% of their squared length, with each direction of k weighted by its splitting squared. Rashba's pattern makes up 62% of the spins' squared length, with the same weights.", "Spins at the conduction edge: the band's two branches lie within 1 meV of each other. Near Γ they part by 2αk, with a linear coefficient α of 0.11 eV Å along [1 0 0], under 0.05 along [0 1 0], and next to nothing at right angles to both. The spins mix Rashba's pattern with Dresselhaus's. Their component along any one axis makes up at most 87% of their squared length, with each direction of k weighted by its splitting squared. Rashba's pattern makes up 83% of the spins' squared length, with the same weights."]}, "run_times": {"this_property": ["r²SCAN single point, 2 runs (10 atoms): 16 s (48 k-points) and 18 s (162 k-points) on 4 vCPUs (Intel Xeon).", "r²SCAN single point with band energies (10 atoms, 135 k-points, bands at 98 k-points): 20 s on 16 vCPUs (Intel Xeon).", "r²SCAN single point with band energies (10 atoms, 135 k-points, bands at 4 k-points): 11 s on 4 vCPUs (Intel Xeon).", "r²SCAN+SOC single point with band energies (10 atoms, 60 k-points, with a search for the band edges over many further k-points): 20 s on 16 vCPUs (AMD EPYC).", "Together these used 14 vCPU-minutes."]}}